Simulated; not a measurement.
{"formula": "Ag5Pd2F12", "space_group": "P-1", "property": "refractive index and optical absorption", "method": {"name": "r²SCAN by independent particles, moved to HSE06's gap, without excitons, local fields, phonons or spin–orbit coupling", "program": "dft", "known_error": "We have no test on magnets, and in our tests on 54 other crystals with direct gaps over 1.2 eV, it missed the refractive index measured below the gap by 3% on average."}, "notes": ["The onsets share the error of HSE06's gap. In our one test on a magnet of a 4d or 5d metal HSE06's gap was about 2 eV wider than the measured one, and in 44 magnetic insulators of 3d metals it missed by 0.7 eV on average.", "The remaining notes are on the crystal's structure and ground state.", "r²SCAN can choose the wrong magnetic order, or give one to a crystal that really has none."], "caution": "Some of these results are doubtful; see the notes after them.", "structure": {"cell": {"a": 6.393, "b": 6.991, "c": 7.39, "alpha": 74.31, "beta": 89.75, "gamma": 62.83}, "sites": [["Ag", "1a", 0, 0, 0], ["Ag", "2i", 0.2937, 0.4144, 0.1059], ["Ag", "2i", 0.3015, 0.3963, 0.7103], ["Pd", "2i", 0.2527, 0.0004, 0.4971], ["F", "2i", 0.0153, 0.0084, 0.6749], ["F", "2i", 0.0956, 0.3285, 0.4039], ["F", "2i", 0.0987, 0.2637, 0.9472], ["F", "2i", 0.3626, 0.7359, 0.0545], ["F", "2i", 0.4237, 0.6726, 0.5909], ["F", "2i", 0.4873, 0.9935, 0.313]], "relaxed_in": "r²SCAN", "starting_structure": "a calculated one from the Alexandria database"}, "values": {"refractive_index_at_long_wavelengths": 2.19, "electronic_permittivity": 4.82, "refractive_index_at_589_nm": 3.04, "refractive_index_at_589_nm_by_polarisation": {"at 6° from a": 2.24, "at 16° from c": 3.1, "at 38° from b": 3.61}, "birefringence_at_long_wavelengths": 0.302, "birefringence_at_589_nm": 1.371, "abbe_number": null, "onset_of_direct_absorption_at_1_per_μm_eV": 1.85, "onset_above_band_gap_eV": 0.04, "onset_of_direct_absorption_at_10_per_μm_eV": 1.9, "direct_absorption_at_589_nm_per_μm": 24, "efficiency_of_an_ideal_solar_cell_0.5_μm_thick_by_direct_absorption_percent": 25.6}, "ground_state": {"method": "r²SCAN", "program": "dft", "energy_above_hull_meV_per_atom": 53, "magnetic_order": "antiferromagnetic"}, "notes_on_the_results": {"notes": ["Every transition is moved up by 1.20 eV, which makes the least direct gap 1.82 eV, as in HSE06. That is also its band gap.", "The transition across r²SCAN's least direct gap is forbidden or nearly so: its Kane energy 2|p|²/m is under 0.01 eV. No transition at that point up to 3.0 eV higher has a mean Kane energy of 1 eV. But absorption is strong just above that gap, so the transition across the least direct gap doesn't describe the edge.", "The polarisations' onsets lie close together: their spread, from where one reaches 1 per μm to where all do, is 0.05 eV.", "Up to 9 eV, the mean ε₂, smoothed by 0.1 eV, has peaks of 6.2 at 2.2 eV, 1.1 at 4.2 eV and 3.0 at 6.9 eV.", "Light of 589 nm lies above the direct gap, so the index there is the real part of a complex one, which we haven't tested and which can change fast with the wavelength. The mean index doesn't rise from 656 nm to 486, where it is 3.58 and 2.11, so it has no Abbe number.", "Sunlight (AM1.5G) offers 19.2 mA/cm² above the band gap of 1.82 eV, of which a film 500 nm thick on a mirror, with no reflection at its front, absorbs 18.3. With only the radiative loss of a perfect absorber with that gap, a film's efficiency would be 25.6%. That is as uncertain as the absorption near the edge.", "The shift exceeds the gap that it corrects, so the strength of the absorption near the edge is uncertain. Where that absorption is strong, the index is uncertain too, even at long wavelengths. In a magnet one shift for all transitions is crude, and those within an ion's own shell, which colour many such crystals, are missing.", "The remaining notes are on the crystal's structure and ground state.", "The crystal's relaxation began in space group C2/m with 19 atoms in the primitive cell, and didn't keep that symmetry.", "Without a U, the gap in r²SCAN of a compound with moments on an open d shell can be several times too narrow."]}, "run_times": {"this_property": ["HSE06 single point with band energies (38 atoms, 12 k-points, bands at 7 k-points, spin-polarised): 64 s on 32 vCPUs (AMD EPYC).", "r²SCAN single point with independent-particle optics (38 atoms, 90 k-points, 353 bands, k·p interpolation between the k-points, spin-polarised): 4.7 min on 16 vCPUs (AMD EPYC).", "r²SCAN single point with independent-particle optics (38 atoms, 90 k-points, 1 k-point for the optics, 69 empty bands, spin-polarised): 90 s on 16 vCPUs (AMD EPYC).", "Together these used 2.2 vCPU-hours."]}}